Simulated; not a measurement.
{"formula": "Ru2HfGa", "space_group": "Fm-3m", "property": "plasma frequency and Fermi velocity", "method": {"name": "r²SCAN", "program": "The DFT code and BoltzTraP2 26.3.1", "known_error": "In our tests on 28 metals, its plasma frequencies missed the measured ones by 13% in the median and were mostly too high, most of all in the magnets Fe and FeSn, at 1.7 and 2.6 times the measured."}, "notes": ["BoltzTraP2 interpolated the bands from 120 irreducible k-points. The sums over the Fermi surface are at 300 K, without spin–orbit coupling. The plasma frequency is Drude's, unscreened. All electrons are taken to have one mean free path λ, which isn't calculated. Correlations that make electrons heavier are left out."], "values": {"plasma_frequency_eV": 4.59, "rms_fermi_velocity_1e5_m_per_s": 3.71, "resistivity_times_mean_free_path_1e-16_ohm_m2": 9.13}, "structure": {"cell": {"a": 6.235}, "sites": [["Ru", "8c", 0.25, 0.25, 0.25], ["Hf", "4a", 0, 0, 0], ["Ga", "4b", 0.5, 0.5, 0.5]], "relaxed_in": "r²SCAN", "starting_structure": "a calculated one from the Materials Project"}, "ground_state": {"method": "r²SCAN", "program": "dft", "energy_above_hull_meV_per_atom": 17, "magnetic_order": "none"}, "notes_on_the_results": {"notes": ["On their own k-mesh, these sums have 0.89 states per eV and atom at the Fermi level."]}, "run_times": {"this_property": ["r²SCAN single point with band energies, 3 runs (4 atoms, 9×9×9 k-mesh): from 7 s (bands at 56 k-points) to 16 s (bands at 320 k-points) on 4 vCPUs (Intel Xeon), summing to 32 s.", "BoltzTraP2, band interpolation and Boltzmann transport, 2 runs (4 atoms, 3 bands): 5 s (56 irreducible k-points) and 6 s (120 irreducible k-points) on 4 vCPUs (AMD EPYC).", "Together these used 2.9 vCPU-minutes."]}}